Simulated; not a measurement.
{"layers_of": "CO", "formula": "CO", "series": "Only the coverage changes.", "face": "TiSi(210)", "about": "Part of a network of reactions for the thermal atomic layer deposition of TiSi on itself. The slab was cut from the crystal at rev-vdW-DF2's lattice (a = 6.520, b = 3.632, c = 4.994 Å), and is 8.2 Å thick, with its lowest 56% of atoms held and Si outermost. In rev-vdW-DF2 it had the lowest surface energy of 38 endings of 9 low-index faces that aren't polar, each in its smallest cell, at chemical potentials midway between those of the film's equilibria with its two neighbouring solids. In rev-vdW-DF2's tests of this slab with Cl, CO and an adatom, a finer k-mesh than the energies' moved an energy of adsorption by up to 0.005 eV (0.3%), a wider cell (where the site was the same) by 0.006 eV (0.4%), and more held layers by 0.03 eV (1.6%), where the percentages are of those energies' mean size.", "method": "Plane-wave PAW DFT in our DFT code. rev-vdW-DF2 made the structures and vibrations, from starts that learned potentials proposed, and r²SCAN+rVV10, optB88-vdW and RPBE are single points on those structures. optB88-vdW is close kin to rev-vdW-DF2, so their agreement shows little. RPBE has no dispersion, so it binds large fragments too weakly, to the slab and to each other. A star marks what is adsorbed. Energies are electronic, with no zero-point energy unless they say so. PET-MAD ran with D3 dispersion. The slab is Ti32Si32, with its lowest 36 atoms held, in a cell of 0.97 nm² by 25 Å, with a dipole correction. Its k-mesh is 2×2 shifted for structures and 3×3 shifted for energies, which are extrapolated from a Gaussian smearing of 0.2 eV. Each energy had a search for lower electronic states. rev-vdW-DF2's also tested for a magnet, and the other methods have spin only where it found one. Each layer is the lowest that was found with every copy whole and touching the slab, and with no atom of the slab over about 1.8 Å from its site. It has to repeat with the cell, so an order that doesn't fit is missed. Copies may not come within bonding distance, of about 1.25 single bonds, except by metal, Si or B atoms, or as bare P. Nothing here tests a layer against breaking up, or against a compound of the film.", "known_errors": ["Against 9 binding energies of H, O and small molecules on Ru, Rh and Ir, derived from measurements, the mean absolute error was 0.33 eV (29% of the mean size) in rev-vdW-DF2, 0.49 (43%) in r²SCAN+rVV10, 0.33 (29%) in optB88-vdW and 0.29 (25%) in RPBE. In rev-vdW-DF2, all of them were too strong. RPBE's error is mostly that of NH₃ and two alkanes, which it binds too weakly or not at all. In rev-vdW-DF2, 7 differences between them of over 0.2 eV (0.61 on average) were 25% off, and 100% had the right sign. So rev-vdW-DF2 missed our pass mark (0.2 eV and 25%, with differences under 50% off and 85% right in sign). Trends between faces are barely tested. No measured case had a halogen, a precursor or a large ligand, or was on Mo or a compound.", "Against the 7 densest layers seen in vacuum on Ru and Rh, the mean absolute error was 0.10 of a layer (17% of the mean size) in rev-vdW-DF2, 0.14 (23%) in r²SCAN+rVV10, 0.10 (17%) in optB88-vdW and 0.08 (14%) in RPBE. Ours end where one more molecule binds by under 30 kT, partly at assumed temperatures, and Cl's and Br's were 56% and 31% too dense in rev-vdW-DF2, though slow sticking may limit the measured ones. Against 2 measured falls of binding with coverage on Ru, the mean absolute error was 0.18 eV (41% of the mean size) in rev-vdW-DF2, 0.15 (34%) in r²SCAN+rVV10, 0.18 (40%) in optB88-vdW and 0.07 (16%) in RPBE. So rev-vdW-DF2 met our pass mark (20% in the layers, and 0.2 eV and 50% in the falls). No measured case was of a large ligand, or on Mo or a compound.", "For 42 random fragments and faces, a search twice as long from another seed differed by 0.010 eV a copy on average over 216 counts (4% of their mean change with coverage), and 0.24 at worst, where no atom of the slab had moved by over 0.8 Å. Where one had, it was 0.037 eV a copy on average over 69 counts (11% of their mean change with coverage), and 0.23 at worst.", "In 54 random cases with no spin in the narrower cells, VASP's r²SCAN+rVV10 gave the changes in a copy's mean energy with coverage within 0.011 eV of this program's on average (2.4% of their mean size), and 0.05 eV at worst."], "search": "At each count the learned potential PET-MAD began 64 to 96 relaxations, of ordered and random arrangements and of changes to the lowest. Another learned potential also ranked the lowest, with short anneals. DFT relaxed up to 5 of each count, and a lower one may exist.", "reaction": "CO(g) → CO*", "how_to_read": "A further copy's energy is the mean for those added since the row before. Structures have z from the clean slab's highest atom. Only the last listed copy vibrates, with everything else still, and it needn't be a typical one.", "clean_face_in_rev-vdW-DF2": {"sides_Å": [[10.96, 0.0], [-4.55, 8.89]], "repeats_of_its_smallest_cell": 2, "work_function_eV": 4.59, "highest_atoms_Å": "Si 6.18 3.92 -0.66; Si 3.90 8.36 -0.66; Si 1.31 2.72 -0.66; Si -0.97 7.17 -0.66; Ti 3.59 3.91 -0.83; Ti 1.31 8.36 -0.83; Ti -0.22 0.63 -0.83; Ti -2.49 5.07 -0.83; Ti 5.59 6.35 -0.42; Ti 7.86 1.90 -0.42; Ti 0.66 5.27 -0.41; Ti 2.94 0.82 -0.42; Si 2.96 6.28 0.00; Si 5.24 1.83 0.00; Si -0.94 3.18 0.00; Si -3.21 7.63 0.00"}, "layers": [{"copies": 1, "per_nm²": 1.0, "each_further_copy_eV": {"rev-vdW-DF2": -1.41, "r²SCAN+rVV10": -1.45, "optB88-vdW": -1.35, "RPBE": -0.77, "range": "0.68 eV, 55% of their mean size (0.10 eV without RPBE)", "signs": "agree"}, "in_rev-vdW-DF2": {"copies_by_their_bonds": {"C to 1 Si and 2 Ti; O to 1 Ti": 1}, "bonds_to_the_slab_Å": {"C–Si": "2.37", "C–Ti": "2.00 to 2.21", "O–Ti": "2.14"}, "mean_bader_charge_e": -0.98, "work_function_eV": 4.84, "largest_move_of_a_slab_atom_Å": 0.19, "the_last_copy's_wavenumbers_cm-1": "135 218 354 396 503 1483", "structure_Å": "C 4.39 4.88 0.89; O 5.12 5.52 1.66"}}, {"copies": 2, "per_nm²": 2.1, "each_further_copy_eV": {"rev-vdW-DF2": -1.44, "r²SCAN+rVV10": -1.49, "optB88-vdW": -1.39, "RPBE": -0.79, "range": "0.70 eV, 55% of their mean size (0.10 eV without RPBE)", "signs": "agree"}, "mean_of_all_copies_eV": {"rev-vdW-DF2": -1.43, "r²SCAN+rVV10": -1.47, "optB88-vdW": -1.37, "RPBE": -0.78}, "in_rev-vdW-DF2": {"copies_by_their_bonds": {"C to 1 Si and 2 Ti; O to 1 Ti": 2}, "bonds_to_the_slab_Å": {"C–Si": "2.37 to 2.38", "C–Ti": "2.00 to 2.21", "O–Ti": "2.13"}, "to_the_nearest_other_copy_Å": "4.64", "mean_bader_charge_e": -0.96, "work_function_eV": 5.07, "largest_move_of_a_slab_atom_Å": 0.2, "the_last_copy's_wavenumbers_cm-1": "135 220 356 401 508 1491", "structure_Å": "C 4.40 4.87 0.89; O 5.13 5.51 1.65; C -1.26 5.15 0.91; O -0.31 5.37 1.67"}}, {"copies": 4, "per_nm²": 4.1, "each_further_copy_eV": {"rev-vdW-DF2": -1.29, "r²SCAN+rVV10": -1.28, "optB88-vdW": -1.31, "RPBE": -0.96, "range": "0.35 eV, 29% of their mean size (0.03 eV without RPBE)", "signs": "agree"}, "mean_of_all_copies_eV": {"rev-vdW-DF2": -1.36, "r²SCAN+rVV10": -1.38, "optB88-vdW": -1.34, "RPBE": -0.87}, "in_rev-vdW-DF2": {"copies_by_their_bonds": {"C to 1 Ti": 3, "C to 2 Ti; O to 1 Ti": 1}, "bonds_to_the_slab_Å": {"C–Ti": "2.01 to 2.24", "O–Ti": "2.19"}, "to_the_nearest_other_copy_Å": "3.39 to 4.07", "mean_bader_charge_e": -0.46, "work_function_eV": 5.43, "largest_move_of_a_slab_atom_Å": 0.17, "the_last_copy_is_bonded": "C to 1 Ti", "the_last_copy's_wavenumbers_cm-1": "51 80 322 386 410 1948", "structure_Å": "C 9.52 0.90 0.91; O 8.60 1.15 1.67; C 2.44 1.16 1.65; O 2.17 1.34 2.76; C 5.60 5.84 1.67; O 5.60 5.56 2.78; C 1.18 8.26 1.32; O 1.09 8.19 2.47"}}, {"copies": 6, "per_nm²": 6.2, "each_further_copy_eV": {"rev-vdW-DF2": -1.28, "r²SCAN+rVV10": -1.28, "optB88-vdW": -1.31, "RPBE": -0.88, "range": "0.43 eV, 36% of their mean size (0.03 eV without RPBE)", "signs": "agree"}, "mean_of_all_copies_eV": {"rev-vdW-DF2": -1.33, "r²SCAN+rVV10": -1.34, "optB88-vdW": -1.33, "RPBE": -0.88}, "in_rev-vdW-DF2": {"copies_by_their_bonds": {"C to 1 Ti": 6}, "bonds_to_the_slab_Å": {"C–Ti": "2.08 to 2.11"}, "to_the_nearest_other_copy_Å": "3.19 to 3.54", "mean_bader_charge_e": -0.31, "work_function_eV": 5.61, "largest_move_of_a_slab_atom_Å": 0.09, "the_last_copy's_wavenumbers_cm-1": "30 68 295 350 380 1979", "structure_Å": "C 5.38 6.69 1.71; O 5.26 6.86 2.84; C 7.93 1.32 1.66; O 7.97 0.99 2.76; C 8.25 4.95 1.32; O 8.12 4.88 2.47; C 0.44 5.42 1.73; O 0.32 5.49 2.86; C 3.52 3.93 1.34; O 3.48 3.93 2.49; C 2.39 0.96 1.68; O 2.07 1.06 2.78"}}, {"copies": 8, "per_nm²": 8.2, "each_further_copy_eV": {"rev-vdW-DF2": -1.23, "r²SCAN+rVV10": -1.26, "optB88-vdW": -1.22, "RPBE": -0.62, "range": "0.64 eV, 59% of their mean size (0.04 eV without RPBE)", "signs": "agree"}, "mean_of_all_copies_eV": {"rev-vdW-DF2": -1.31, "r²SCAN+rVV10": -1.32, "optB88-vdW": -1.3, "RPBE": -0.81}, "in_rev-vdW-DF2": {"copies_by_their_bonds": {"C to 1 Ti": 8}, "bonds_to_the_slab_Å": {"C–Ti": "2.09 to 2.11"}, "to_the_nearest_other_copy_Å": "3.18 to 3.20", "mean_bader_charge_e": -0.31, "work_function_eV": 5.79, "largest_move_of_a_slab_atom_Å": 0.09, "the_last_copy's_wavenumbers_cm-1": "56 71 296 334 375 1998", "structure_Å": "C 7.65 1.92 1.73; O 7.54 1.95 2.87; C 5.42 6.32 1.73; O 5.35 6.31 2.87; C 3.50 3.82 1.34; O 3.46 3.78 2.50; C -2.60 5.06 1.34; O -2.65 5.04 2.50; C -0.38 0.59 1.34; O -0.46 0.56 2.49; C 0.57 5.12 1.73; O 0.53 5.05 2.87; C 1.20 8.27 1.34; O 1.14 8.23 2.49; C 2.78 0.70 1.73; O 2.71 0.64 2.87"}}, {"copies": 9, "per_nm²": 9.2, "each_further_copy_eV": {"rev-vdW-DF2": -0.74, "r²SCAN+rVV10": -0.8, "optB88-vdW": -0.69, "RPBE": 0.02, "range": "0.82 eV, 146% of their mean size (0.11 eV without RPBE)", "signs": "too near zero to tell"}, "mean_of_all_copies_eV": {"rev-vdW-DF2": -1.24, "r²SCAN+rVV10": -1.26, "optB88-vdW": -1.23, "RPBE": -0.72}, "in_rev-vdW-DF2": {"copies_by_their_bonds": {"C to 1 Ti": 9}, "bonds_to_the_slab_Å": {"C–Ti": "2.07 to 2.12"}, "to_the_nearest_other_copy_Å": "2.42 to 3.23", "mean_bader_charge_e": -0.32, "work_function_eV": 5.9, "largest_move_of_a_slab_atom_Å": 0.27, "the_last_copy's_wavenumbers_cm-1": "104 111 319 391 415 1956", "structure_Å": "C 5.31 6.73 1.68; O 5.16 6.93 2.80; C 7.92 1.91 1.70; O 7.96 1.92 2.85; C 1.14 4.15 1.55; O 1.31 3.63 2.57; C -1.49 9.71 1.73; O -1.41 9.71 2.88; C -0.26 6.12 1.50; O -0.67 6.54 2.49; C 4.02 3.90 1.32; O 4.25 3.90 2.45; C 1.48 8.44 1.34; O 1.55 8.47 2.49; C -2.96 4.96 1.29; O -3.17 4.90 2.43; C -4.70 9.62 1.35; O -4.66 9.68 2.50"}}, {"copies": 10, "per_nm²": 10.3, "each_further_copy_eV": {"rev-vdW-DF2": -0.45, "r²SCAN+rVV10": -0.52, "optB88-vdW": -0.38, "RPBE": 0.42, "range": "0.94 eV, 212% of their mean size (0.14 eV without RPBE)", "signs": "differ, but only by RPBE's"}, "mean_of_all_copies_eV": {"rev-vdW-DF2": -1.16, "r²SCAN+rVV10": -1.19, "optB88-vdW": -1.15, "RPBE": -0.61}, "in_rev-vdW-DF2": {"copies_by_their_bonds": {"C to 1 Ti": 10}, "bonds_to_the_slab_Å": {"C–Ti": "2.06 to 2.11"}, "to_the_nearest_other_copy_Å": "2.33 to 3.00", "mean_bader_charge_e": -0.33, "work_function_eV": 6.02, "largest_move_of_a_slab_atom_Å": 0.25, "the_last_copy's_wavenumbers_cm-1": "114 147 320 398 419 1962", "structure_Å": "C 4.82 7.28 1.53; O 4.46 7.69 2.56; C 5.90 5.17 1.50; O 6.02 4.63 2.51; C 8.09 2.06 1.69; O 8.24 2.14 2.82; C 0.63 4.08 1.51; O 0.63 3.60 2.57; C -1.44 9.55 1.72; O -1.36 9.50 2.86; C 0.15 6.36 1.45; O -0.11 6.79 2.49; C 3.46 3.73 1.33; O 3.43 3.65 2.48; C 1.60 8.72 1.32; O 1.71 8.84 2.46; C -2.31 5.02 1.33; O -2.23 4.99 2.48; C -4.57 9.66 1.34; O -4.48 9.72 2.49"}}, {"copies": 13, "per_nm²": 13.3, "each_further_copy_eV": {"rev-vdW-DF2": -0.07, "r²SCAN+rVV10": -0.12, "optB88-vdW": -0.04, "RPBE": 0.72, "range": "0.84 eV, 354% of their mean size (0.08 eV without RPBE)", "signs": "differ, but only by RPBE's"}, "mean_of_all_copies_eV": {"rev-vdW-DF2": -0.91, "r²SCAN+rVV10": -0.94, "optB88-vdW": -0.89, "RPBE": -0.3}, "in_rev-vdW-DF2": {"copies_by_their_bonds": {"C to 1 Ti": 9, "C to 1 Si and 1 Ti": 3, "C to 1 Si": 1}, "bonds_to_the_slab_Å": {"C–Si": "1.90 to 2.39", "C–Ti": "2.02 to 2.08"}, "to_the_nearest_other_copy_Å": "2.23 to 2.83", "mean_bader_charge_e": -0.37, "work_function_eV": 6.21, "largest_move_of_a_slab_atom_Å": 0.6, "the_last_copy_is_bonded": "C to 1 Ti", "the_last_copy's_wavenumbers_cm-1": "140 222 339 418 450 1878", "structure_Å": "C 7.25 3.07 1.38; O 6.96 3.49 2.42; C 10.61 0.25 1.29; O 10.56 0.11 2.44; C -2.08 8.49 1.79; O -2.22 8.07 2.86; C 3.92 4.04 1.28; O 4.06 4.09 2.42; C -0.90 2.94 1.98; O -1.14 2.87 3.09; C 7.79 0.92 1.55; O 7.77 0.57 2.64; C 1.09 7.89 1.28; O 1.02 7.72 2.42; C 1.16 5.04 1.59; O 1.39 5.03 2.71; C 2.00 1.84 1.63; O 1.59 2.31 2.61; C 4.23 1.26 1.70; O 4.73 1.44 2.73; C 6.43 6.12 1.58; O 6.73 6.13 2.69; C 4.27 6.80 1.41; O 3.88 6.95 2.50; C -1.83 5.42 1.20; O -1.57 5.59 2.32"}}, {"copies": 14, "per_nm²": 14.4, "each_further_copy_eV": {"rev-vdW-DF2": 0.96, "r²SCAN+rVV10": 0.91, "optB88-vdW": 1.08, "RPBE": 2.07, "range": "1.16 eV, 92% of their mean size (0.17 eV without RPBE)", "signs": "agree"}, "mean_of_all_copies_eV": {"rev-vdW-DF2": -0.78, "r²SCAN+rVV10": -0.81, "optB88-vdW": -0.75, "RPBE": -0.13}, "in_rev-vdW-DF2": {"copies_by_their_bonds": {"C to 1 Ti": 9, "C to 1 Si and 1 Ti": 3, "C to 1 Si": 1, "C to 1 Si and 2 Ti; O to 1 Ti": 1}, "bonds_to_the_slab_Å": {"C–Si": "1.90 to 2.41", "C–Ti": "1.94 to 2.21", "O–Ti": "2.23"}, "to_the_nearest_other_copy_Å": "2.15 to 2.60", "mean_bader_charge_e": -0.39, "work_function_eV": 6.19, "largest_move_of_a_slab_atom_Å": 0.64, "the_last_copy_is_bonded": "C to 1 Si and 1 Ti", "the_last_copy's_wavenumbers_cm-1": "194 212 335 429 452 1838", "structure_Å": "C 3.96 0.98 1.74; O 4.36 1.12 2.82; C -0.21 6.18 1.34; O -0.47 6.59 2.39; C -2.56 5.04 1.28; O -2.54 5.03 2.44; C 5.98 5.91 2.13; O 6.11 5.86 3.27; C 1.49 8.26 1.26; O 1.57 8.21 2.41; C -0.86 2.94 1.97; O -1.03 2.94 3.10; C 8.22 0.96 1.48; O 8.38 0.60 2.57; C 3.97 6.55 1.69; O 3.49 6.64 2.75; C 1.38 4.75 1.57; O 1.63 4.66 2.70; C 6.86 2.66 1.41; O 6.56 3.01 2.48; C 3.93 3.80 1.25; O 4.07 3.75 2.40; C 5.89 8.09 0.96; O 6.11 9.18 1.45; C 1.89 1.67 1.54; O 1.49 2.07 2.56; C -2.40 8.33 1.58; O -2.67 7.94 2.65"}}, {"copies": 16, "per_nm²": 16.4, "each_further_copy_eV": {"rev-vdW-DF2": 1.39, "r²SCAN+rVV10": 1.27, "optB88-vdW": 1.46, "RPBE": 2.36, "range": "1.09 eV, 67% of their mean size (0.19 eV without RPBE)", "signs": "agree"}, "mean_of_all_copies_eV": {"rev-vdW-DF2": -0.51, "r²SCAN+rVV10": -0.55, "optB88-vdW": -0.47, "RPBE": 0.18}, "in_rev-vdW-DF2": {"copies_by_their_bonds": {"C to 1 Ti": 8, "C to 1 Si": 4, "C to 1 Si and 1 Ti": 4}, "bonds_to_the_slab_Å": {"C–Si": "1.95 to 2.25", "C–Ti": "2.01 to 2.04"}, "to_the_nearest_other_copy_Å": "2.11 to 2.44", "mean_bader_charge_e": -0.41, "work_function_eV": 6.04, "largest_move_of_a_slab_atom_Å": 0.21, "the_last_copy_is_bonded": "C to 1 Si and 1 Ti", "the_last_copy's_wavenumbers_cm-1": "207 252 418 431 462 1809", "structure_Å": "C -0.65 2.74 2.02; O -0.70 2.51 3.13; C 7.64 2.44 1.67; O 7.62 2.45 2.82; C 0.97 4.76 1.67; O 0.97 4.74 2.83; C 5.36 6.89 1.67; O 5.35 6.90 2.82; C 3.25 0.31 1.67; O 3.24 0.29 2.83; C 5.06 2.32 2.03; O 4.83 2.40 3.13; C 2.31 2.12 1.09; O 1.99 2.55 2.13; C 0.28 0.46 1.24; O 0.42 0.38 2.40; C 1.47 8.85 1.24; O 1.49 9.01 2.40; C 3.75 4.41 1.24; O 3.76 4.56 2.40; C 2.78 6.76 2.02; O 2.56 6.85 3.13; C 8.56 0.63 1.08; O 8.71 0.11 2.13; C -1.99 4.90 1.24; O -1.85 4.82 2.40; C 0.04 6.56 1.09; O -0.29 7.00 2.13; C -2.92 7.19 2.02; O -2.98 6.95 3.13; C 6.28 5.08 1.08; O 6.44 4.56 2.13"}}], "denser_layers": "With 17 copies PET-MAD's relaxations left no such layer: two copies came within bonding distance (51 starts); one of the slab's atoms left its site (11 starts); a copy rose out of contact with the slab (2 starts). DFT didn't try that count. Beyond 13 in the cell further copies are unbound against CO(g) in every method, so those rows are forced packings. A real layer may saturate well before that.", "lower_structures": ["In rev-vdW-DF2, with 16 in the cell, a start in which a copy rose out of contact with the slab ended 1.29 eV a cell lower, so that layer is at best metastable."], "whether_the_methods_agree_on_further_copies": {"margin_eV": 0.05, "on_each_member's_sign": {"agree": 7, "disagree": 2, "too_close_to_tell": 1}, "on_each_pair's_order": {"agree": 37, "disagree": 4, "too_close_to_tell": 4}}, "run_times": ["a search for a fragment's layers with the learned potential PET-MAD (100 atoms): 3,304 s on 16 vCPUs (AMD EPYC).", "anneals by molecular dynamics, and relaxations with a learned potential, and not DFT, 10 runs (66 to 96 atoms): 101 to 193 s each on one shared H100.", "relaxations with a learned potential, and not DFT, 10 runs (66 to 96 atoms): 1 to 4 s each on one shared H100.", "rev-vdW-DF2 relaxation of a slab in our DFT code, 43 runs (64 to 96 atoms): 30 to 948 s each on 16 vCPUs (AMD EPYC, Intel Xeon).", "rev-vdW-DF2 single point on a slab in our DFT code, with a search for lower electronic states, 12 runs (64 to 96 atoms): 60 to 651 s each on 16 vCPUs (AMD EPYC, Intel Xeon).", "r²SCAN+rVV10 single point on a slab in our DFT code, with a search for lower electronic states, 11 runs (64 to 96 atoms): 92 to 513 s each on 16 vCPUs (AMD EPYC, Intel Xeon).", "optB88-vdW single point on a slab in our DFT code, with a search for lower electronic states, 11 runs (64 to 96 atoms): 28 to 131 s each on 16 vCPUs (AMD EPYC, Intel Xeon).", "RPBE single point on a slab in our DFT code, with a search for lower electronic states, 11 runs (64 to 96 atoms): 21 to 82 s each on 16 vCPUs (AMD EPYC, Intel Xeon).", "rev-vdW-DF2 force constants of an adsorbate by finite differences in our DFT code, 10 runs (66 to 96 atoms): 100 to 620 s each on 16 vCPUs (AMD EPYC, Intel Xeon)."]}